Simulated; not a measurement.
{"material": "amorphous Si₀.₇Nb₀.₃O₂.₁₅ on monolayer MoS₂", "family": "amorphous insulators on monolayer channels", "design": {"channel": "MoS2", "host": "Si", "guest": "Nb", "share": 0.3, "nitrogen": 0}, "what": "one periodic stack of amorphous Si₀.₇Nb₀.₃O₂.₁₅ and monolayer MoS₂, with two interfaces", "formula": "Mo12Nb12H8O90S24Si28", "method": "A stack is periodic, with one perfect trigonal prismatic sheet of 12 formula units between the two faces of a film of the insulator. The film was melted and quenched alone by the learned potential PET-MAD, with every mass set to 25 u, and four hydrogens on each face, which extra anions balance (two H₂O in an oxide). Restraints kept it within 21 Å, the anions apart, and each hydrogen on an anion near its face. That potential, with D3's dispersion, laid the sheet on the film and set the stack's height. Then r²SCAN+rVV10 relaxed its atoms for up to about eight steps at Γ, and r²SCAN at one other k-point lined up the sheet and the film's middle by the potentials at their atoms. The insulator's edges are medians over 6 cells of the glass alone, which PET-MAD quenched and r²SCAN relaxed. They are from PBE0 with 1/ε∞ of exact exchange, in one snapshot of PET-MAD's zero-point and 300 K vibrations. The sheet is cut from the 2H crystal, as r²SCAN+rVV10 relaxes that. Its edges are the free sheet's in HSE06, each moved as spin–orbit coupling moves r²SCAN's. The code is our DFT code, but for the crystal, the spin–orbit shifts and the glass's ε∞, which are VASP's.", "check_against_measurements": {"summary": "This method failed its check, against 20 barriers for holes by photoemission on MoS₂ and WS₂ of one or more layers. A change of insulator was 1.31 eV off (root mean square), where 0.5 was allowed and predicting no change gives 1.28. The values were 1.0 eV off, and the worst, one each of TiO₂ and ZnO, 2.5 eV. Three changes of channel on silica were 0.95 eV off, against 0.57. Six conduction edges by internal photoemission were from 0.4 eV too low to 1.4 eV too high. These figures are from before hydrogen was tethered to the anions in the melt. The channel's gap, which the barrier for electrons subtracts, is unchecked, as are the density, the permittivity and the bonds.", "properties": {}}, "caveats": ["The barriers rest on the dipoles of the film's faces, which the potential and the assumed amount of hydrogen set, and the standard errors leave that out. The potential feels no long-range field, and nothing keeps a film unpolarised. So a stack's barriers are for the film's middle, between faces whose own can differ by 2 eV. An insulator that is grown on a sheet may meet it quite differently, and its screening of the sheet's gap isn't included.", "A stack has a gap if r²SCAN gives it over 0.3 eV at its one k-point. The others are averaged in, and the mean is unsound if they are the majority.", "By our own rule, a cell is partly crystallised if its cations' strongest Bragg peak is over half a perfect crystal's. Glassy ones have 0.15 to 0.4 of it, and some lie between.", "The hybrid's gaps of these glasses can miss those of real films by about 2 eV either way. Silica's is 9.9 eV against a measured 8.9 (Afanas'ev and Stesmans, 2000).", "The quick quench leaves defects in some films, such as molecules of water, or silicon with under four anions."], "against_photoemission": "This very pair wasn't compared. In the check's SiO₂ on monolayer MoS₂, the insulator's conduction edge over the channel's valence edge is 1.41 eV above one group's measured value. In the check's SiO₂ on multilayer MoS₂, the insulator's conduction edge over the channel's valence edge is 0.97 eV above one group's measured value. This design may miss by another amount.", "this_stack": {"electron_barrier_ev": 1.828, "hole_barrier_ev": 3.642, "r2scan_gap_at_one_k_point_ev": 2.136}, "mean_of_all_stacks": {"electron_barrier_ev": 1.332, "hole_barrier_ev": 4.138, "percent_with_a_gap": 87.5}, "partly_crystallised": false, "strongest_bragg_peak_of_the_cations": 0.25, "closest_pair_across_without_hydrogen": {"atoms": "S–O", "angstrom": 2.94}, "hydrogens_on_no_anion": 0, "oxygens_with_two_or_more_hydrogens": 1, "silicons_with_under_four_anions": 0, "quench_ps": 13.8, "structure_from_learned_potential": {"lattice_angstrom": [[11.0, 0.0, 0.0], [-5.5, 9.526, 0.0], [0.0, 0.0, 29.026]], "sites_fractional": [["Mo", 0.1517, 0.6574, 0.0481], ["S", 0.8195, 0.3251, 0.9944], ["S", 0.8185, 0.3253, 0.1013], ["Mo", 0.3191, 0.9908, 0.0477], ["S", 0.9859, 0.6577, 0.9943], ["S", 0.9847, 0.6575, 0.1016], ["Mo", 0.1521, 0.1586, 0.0478], ["S", 0.819, 0.8248, 0.9939], ["S", 0.8152, 0.8227, 0.1003], ["Mo", 0.318, 0.4914, 0.048], ["S", 0.9857, 0.1593, 0.9943], ["S", 0.9851, 0.1579, 0.1015], ["Mo", 0.4849, 0.8243, 0.0477], ["S", 0.1517, 0.4915, 0.9945], ["S", 0.1519, 0.4914, 0.1017], ["Mo", 0.485, 0.3259, 0.0473], ["S", 0.1521, 0.9903, 0.995], ["S", 0.1531, 0.9918, 0.1013], ["Mo", 0.6508, 0.6572, 0.047], ["S", 0.3178, 0.3254, 0.9941], ["S", 0.3187, 0.3253, 0.1014], ["Mo", 0.8185, 0.9914, 0.0475], ["S", 0.4838, 0.6576, 0.9941], ["S", 0.4856, 0.6582, 0.1012], ["Mo", 0.6521, 0.1585, 0.0476], ["S", 0.318, 0.8237, 0.9943], ["S", 0.3188, 0.8248, 0.1015], ["Mo", 0.8189, 0.4916, 0.0477], ["S", 0.485, 0.1584, 0.9941], ["S", 0.4849, 0.16, 0.1006], ["Mo", 0.9844, 0.8232, 0.048], ["S", 0.6527, 0.4915, 0.9937], ["S", 0.6522, 0.4923, 0.1008], ["Mo", 0.9857, 0.3252, 0.0481], ["S", 0.6517, 0.9914, 0.9941], ["S", 0.6521, 0.9919, 0.1012], ["O", 0.7433, 0.7986, 0.6832], ["Nb", 0.3586, 0.8127, 0.3103], ["Si", 0.0872, 0.5844, 0.3709], ["O", 0.9408, 0.9185, 0.37], ["O", 0.6799, 0.7595, 0.3482], ["Si", 0.8148, 0.9325, 0.4741], ["O", 0.9196, 0.0619, 0.852], ["O", 0.4208, 0.2955, 0.5325], ["O", 0.491, 0.4544, 0.2084], ["O", 0.1433, 0.8215, 0.4464], ["Si", 0.5335, 0.641, 0.3278], ["O", 0.5214, 0.0346, 0.8897], ["O", 0.2516, 0.6744, 0.3568], ["O", 0.3445, 0.8395, 0.5004], ["O", 0.1975, 0.6031, 0.7186], ["O", 0.2711, 0.0541, 0.3066], ["O", 0.55, 0.8731, 0.6914], ["O", 0.0379, 0.2045, 0.6311], ["Si", 0.0812, 0.1701, 0.8671], ["O", 0.9609, 0.9103, 0.1849], ["O", 0.5628, 0.1591, 0.5331], ["O", 0.3727, 0.624, 0.6557], ["Si", 0.9704, 0.4049, 0.2875], ["O", 0.8599, 0.998, 0.2619], ["Si", 0.3503, 0.0666, 0.3551], ["O", 0.107, 0.8125, 0.5369], ["Si", 0.1168, 0.4906, 0.4652], ["O", 0.2665, 0.0719, 0.4011], ["O", 0.9371, 0.5289, 0.2717], ["Nb", 0.9852, 0.8234, 0.4186], ["O", 0.5625, 0.5364, 0.2953], ["Si", 0.7094, 0.9146, 0.7068], ["Nb", 0.0132, 0.9742, 0.2387], ["O", 0.4329, 0.6612, 0.5238], ["O", 0.1654, 0.5789, 0.5132], ["O", 0.1438, 0.1625, 0.8159], ["Nb", 0.9317, 0.9938, 0.7901], ["O", 0.5739, 0.3055, 0.6033], ["O", 0.1171, 0.3282, 0.8805], ["O", 0.3915, 0.33, 0.7783], ["O", 0.4689, 0.7275, 0.299], ["Si", 0.1475, 0.2202, 0.5913], ["O", 0.5587, 0.1222, 0.1966], ["O", 0.3899, 0.842, 0.8201], ["O", 0.2524, 0.4943, 0.4421], ["O", 0.8383, 0.2432, 0.5594], ["Si", 0.4059, 0.2305, 0.4128], ["O", 0.1, 0.4107, 0.2576], ["O", 0.3506, 0.3375, 0.4178], ["Nb", 0.7447, 0.3345, 0.7092], ["O", 0.3292, 0.4897, 0.8263], ["O", 0.6227, 0.7916, 0.6059], ["Nb", 0.0568, 0.8706, 0.5922], ["O", 0.2445, 0.0209, 0.2217], ["Nb", 0.4972, 0.4139, 0.5866], ["O", 0.8435, 0.2399, 0.2832], ["O", 0.6103, 0.5598, 0.6325], ["Nb", 0.4642, 0.2068, 0.756], ["O", 0.2031, 0.6075, 0.8696], ["O", 0.8761, 0.518, 0.7379], ["O", 0.245, 0.8828, 0.8701], ["O", 0.7845, 0.0345, 0.3437], ["O", 0.0296, 0.1016, 0.7344], ["Si", 0.2212, 0.8789, 0.4949], ["O", 0.8117, 0.0697, 0.686], ["Si", 0.8781, 0.1162, 0.2999], ["O", 0.1893, 0.7439, 0.2772], ["O", 0.3099, 0.371, 0.2814], ["O", 0.1113, 0.6859, 0.8001], ["Si", 0.025, 0.6919, 0.2913], ["Si", 0.1474, 0.2933, 0.2682], ["O", 0.9885, 0.3384, 0.4794], ["O", 0.9855, 0.8041, 0.2724], ["O", 0.1452, 0.1157, 0.9067], ["Si", 0.5656, 0.6514, 0.5052], ["Si", 0.4614, 0.4037, 0.2618], ["Si", 0.3899, 0.4988, 0.4212], ["O", 0.6432, 0.189, 0.7491], ["O", 0.8586, 0.7787, 0.6051], ["O", 0.0869, 0.253, 0.5451], ["Nb", 0.4781, 0.8092, 0.6297], ["O", 0.3061, 0.3453, 0.6042], ["Si", 0.4364, 0.4938, 0.7867], ["Si", 0.7137, 0.7266, 0.6327], ["O", 0.7454, 0.921, 0.4238], ["Si", 0.1815, 0.4629, 0.8461], ["O", 0.5972, 0.5814, 0.8035], ["O", 0.704, 0.8031, 0.5047], ["Si", 0.3008, 0.5404, 0.7025], ["O", 0.1979, 0.3746, 0.6976], ["O", 0.7476, 0.9194, 0.7614], ["O", 0.5928, 0.3625, 0.7113], ["O", 0.9448, 0.3383, 0.7218], ["O", 0.5248, 0.5848, 0.454], ["O", 0.7585, 0.2857, 0.6482], ["O", 0.2956, 0.046, 0.5004], ["O", 0.3949, 0.947, 0.3579], ["Si", 0.4085, 0.9829, 0.848], ["O", 0.5647, 0.0123, 0.6109], ["O", 0.3298, 0.7525, 0.585], ["Si", 0.7879, 0.9076, 0.3714], ["O", 0.5043, 0.2381, 0.4545], ["Nb", 0.0054, 0.2176, 0.6941], ["O", 0.0671, 0.4235, 0.8044], ["O", 0.4167, 0.5696, 0.7414], ["O", 0.9583, 0.9263, 0.4669], ["Si", 0.9417, 0.2284, 0.5218], ["O", 0.4811, 0.228, 0.3638], ["O", 0.0126, 0.439, 0.3417], ["Nb", 0.6656, 0.1936, 0.59], ["Si", 0.3732, 0.0876, 0.2607], ["O", 0.1392, 0.0692, 0.588], ["Nb", 0.0443, 0.5336, 0.7579], ["O", 0.4385, 0.9846, 0.2694], ["O", 0.4319, 0.1105, 0.8157], ["O", 0.1348, 0.8343, 0.6367], ["O", 0.8503, 0.0735, 0.5008], ["O", 0.0581, 0.5505, 0.4247], ["O", 0.1193, 0.1792, 0.2284], ["O", 0.0223, 0.683, 0.3493], ["O", 0.4699, 0.2589, 0.2601], ["O", 0.8397, 0.6622, 0.4253], ["Si", 0.2294, 0.7464, 0.8406], ["O", 0.047, 0.2019, 0.3114], ["Si", 0.3164, 0.7056, 0.5312], ["O", 0.3385, 0.0874, 0.7206], ["O", 0.9535, 0.8522, 0.7961], ["Si", 0.4481, 0.1836, 0.5063], ["O", 0.5947, 0.5592, 0.542], ["O", 0.4266, 0.5601, 0.3694], ["H", 0.5116, 0.5482, 0.2011], ["H", 0.5929, 0.0852, 0.2201], ["H", 0.2673, 0.0344, 0.1893], ["H", 0.6344, 0.2167, 0.1909], ["H", 0.6107, 0.1171, 0.8845], ["H", 0.1523, 0.0339, 0.8991], ["H", 0.6571, 0.6716, 0.7896], ["H", 0.2374, 0.2229, 0.8016]]}, "structure_after_r2scan": {"lattice_angstrom": [[11.0, 0.0, 0.0], [-5.5, 9.526, 0.0], [0.0, 0.0, 29.026]], "sites_fractional": [["Mo", 0.1359, 0.6336, 0.0457], ["S", 0.8032, 0.3004, 0.9916], ["S", 0.8015, 0.2997, 0.0994], ["Mo", 0.303, 0.9663, 0.0449], ["S", 0.9695, 0.6338, 0.9918], ["S", 0.9689, 0.633, 0.0996], ["Mo", 0.1364, 0.1337, 0.0455], ["S", 0.8032, 0.8006, 0.9916], ["S", 0.801, 0.799, 0.0991], ["Mo", 0.3023, 0.4669, 0.0457], ["S", 0.9695, 0.1337, 0.9919], ["S", 0.9697, 0.1334, 0.0994], ["Mo", 0.4694, 0.8003, 0.0454], ["S", 0.1356, 0.4669, 0.992], ["S", 0.1357, 0.4669, 0.0996], ["Mo", 0.469, 0.3011, 0.045], ["S", 0.1351, 0.965, 0.9923], ["S", 0.138, 0.9672, 0.099], ["Mo", 0.6358, 0.6336, 0.0451], ["S", 0.302, 0.3011, 0.9917], ["S", 0.3028, 0.3001, 0.0994], ["Mo", 0.8028, 0.9669, 0.0456], ["S", 0.4686, 0.6332, 0.9916], ["S", 0.4697, 0.6338, 0.0993], ["Mo", 0.636, 0.1336, 0.0451], ["S", 0.3026, 0.7991, 0.9914], ["S", 0.3032, 0.8007, 0.0992], ["Mo", 0.8026, 0.4669, 0.0454], ["S", 0.4691, 0.1341, 0.9911], ["S", 0.4688, 0.1344, 0.098], ["Mo", 0.9688, 0.7995, 0.0459], ["S", 0.6365, 0.4674, 0.9913], ["S", 0.6356, 0.4671, 0.0989], ["Mo", 0.9692, 0.3001, 0.0457], ["S", 0.6365, 0.9667, 0.9916], ["S", 0.6358, 0.9673, 0.0992], ["O", 0.7426, 0.807, 0.6858], ["Nb", 0.3685, 0.8204, 0.3103], ["Si", 0.0973, 0.5963, 0.3715], ["O", 0.9481, 0.9329, 0.3681], ["O", 0.6836, 0.7668, 0.3513], ["Si", 0.8284, 0.945, 0.473], ["O", 0.9247, 0.067, 0.8545], ["O", 0.4311, 0.3113, 0.5322], ["O", 0.4911, 0.4626, 0.2112], ["O", 0.1489, 0.832, 0.448], ["Si", 0.5399, 0.647, 0.3298], ["O", 0.5286, 0.0373, 0.8881], ["O", 0.262, 0.6867, 0.3585], ["O", 0.3478, 0.857, 0.5031], ["O", 0.2056, 0.6074, 0.7242], ["O", 0.2846, 0.0619, 0.3024], ["O", 0.5496, 0.882, 0.6933], ["O", 0.0409, 0.2114, 0.6327], ["Si", 0.0885, 0.1705, 0.868], ["O", 0.9682, 0.923, 0.1843], ["O", 0.5624, 0.1655, 0.534], ["O", 0.3729, 0.6314, 0.6578], ["Si", 0.9803, 0.4156, 0.2884], ["O", 0.8685, 0.0091, 0.2608], ["Si", 0.3572, 0.0751, 0.3519], ["O", 0.1046, 0.8195, 0.5386], ["Si", 0.1229, 0.4998, 0.4657], ["O", 0.265, 0.0728, 0.3972], ["O", 0.946, 0.5387, 0.2724], ["Nb", 0.999, 0.84, 0.4158], ["O", 0.5721, 0.544, 0.2978], ["Si", 0.709, 0.9246, 0.7085], ["Nb", 0.0225, 0.9846, 0.2382], ["O", 0.4503, 0.6912, 0.5202], ["O", 0.1764, 0.5909, 0.513], ["O", 0.1443, 0.1616, 0.8158], ["Nb", 0.9282, 0.9987, 0.7919], ["O", 0.5831, 0.3188, 0.6034], ["O", 0.1309, 0.3302, 0.8818], ["O", 0.3855, 0.3226, 0.7761], ["O", 0.4752, 0.7303, 0.2997], ["Si", 0.1505, 0.2288, 0.5927], ["O", 0.5177, 0.1293, 0.2008], ["O", 0.392, 0.8407, 0.8206], ["O", 0.2558, 0.4986, 0.4426], ["O", 0.8402, 0.2504, 0.5597], ["Si", 0.4026, 0.2301, 0.412], ["O", 0.1112, 0.4208, 0.2594], ["O", 0.3484, 0.3377, 0.419], ["Nb", 0.7497, 0.3405, 0.7102], ["O", 0.3368, 0.4913, 0.8256], ["O", 0.6221, 0.7998, 0.6084], ["Nb", 0.0577, 0.879, 0.5941], ["O", 0.251, 0.0293, 0.2197], ["Nb", 0.5014, 0.4241, 0.5876], ["O", 0.853, 0.2513, 0.2832], ["O", 0.6117, 0.5679, 0.6348], ["Nb", 0.4674, 0.2053, 0.7552], ["O", 0.2138, 0.6081, 0.8714], ["O", 0.8812, 0.5223, 0.7399], ["O", 0.2502, 0.8827, 0.8717], ["O", 0.7858, 0.0408, 0.3419], ["O", 0.0282, 0.1014, 0.7352], ["Si", 0.2205, 0.8902, 0.4971], ["O", 0.8122, 0.0784, 0.6868], ["Si", 0.8845, 0.125, 0.2991], ["O", 0.1986, 0.7505, 0.2774], ["O", 0.3175, 0.377, 0.2858], ["O", 0.1105, 0.6834, 0.8043], ["Si", 0.0354, 0.7023, 0.2913], ["Si", 0.1568, 0.3021, 0.2702], ["O", 0.9932, 0.3489, 0.4808], ["O", 0.9957, 0.8137, 0.2719], ["O", 0.1552, 0.115, 0.9061], ["Si", 0.5746, 0.6639, 0.5045], ["Si", 0.468, 0.4118, 0.2646], ["Si", 0.3927, 0.5006, 0.4223], ["O", 0.6498, 0.1945, 0.7504], ["O", 0.8599, 0.7882, 0.6079], ["O", 0.0913, 0.2643, 0.5466], ["Nb", 0.4768, 0.8173, 0.6319], ["O", 0.3097, 0.3526, 0.6052], ["Si", 0.4399, 0.4882, 0.7858], ["Si", 0.7134, 0.7352, 0.6351], ["O", 0.7575, 0.9398, 0.4235], ["Si", 0.191, 0.464, 0.8474], ["O", 0.5999, 0.5603, 0.8037], ["O", 0.7209, 0.8084, 0.5018], ["Si", 0.3058, 0.545, 0.7046], ["O", 0.2006, 0.3792, 0.6997], ["O", 0.7464, 0.9324, 0.7631], ["O", 0.5969, 0.3666, 0.712], ["O", 0.9486, 0.3426, 0.7241], ["O", 0.5274, 0.5839, 0.4555], ["O", 0.7617, 0.2915, 0.649], ["O", 0.2919, 0.0573, 0.5036], ["O", 0.4048, 0.958, 0.3567], ["Si", 0.4112, 0.9828, 0.8479], ["O", 0.5639, 0.0202, 0.6122], ["O", 0.3324, 0.7553, 0.5856], ["Si", 0.7944, 0.919, 0.3711], ["O", 0.4987, 0.2336, 0.454], ["Nb", 0.0078, 0.2213, 0.6959], ["O", 0.0728, 0.4225, 0.8066], ["O", 0.4274, 0.5705, 0.7412], ["O", 0.9746, 0.9462, 0.4641], ["Si", 0.946, 0.2372, 0.5227], ["O", 0.4834, 0.2362, 0.3635], ["O", 0.0229, 0.4506, 0.3425], ["Nb", 0.6674, 0.2005, 0.5905], ["Si", 0.3897, 0.0972, 0.2556], ["O", 0.1422, 0.0775, 0.5891], ["Nb", 0.0471, 0.5339, 0.7613], ["O", 0.4464, 0.9866, 0.2685], ["O", 0.429, 0.1068, 0.8148], ["O", 0.1388, 0.8426, 0.6377], ["O", 0.858, 0.0806, 0.5025], ["O", 0.0652, 0.5612, 0.4254], ["O", 0.1308, 0.1905, 0.2299], ["O", 0.0338, 0.6961, 0.3496], ["O", 0.4806, 0.2702, 0.2617], ["O", 0.8489, 0.6836, 0.4236], ["Si", 0.2341, 0.7456, 0.8431], ["O", 0.0521, 0.2088, 0.3124], ["Si", 0.3253, 0.7207, 0.531], ["O", 0.352, 0.0855, 0.7174], ["O", 0.9412, 0.8516, 0.7974], ["Si", 0.4483, 0.1914, 0.507], ["O", 0.5949, 0.5738, 0.5446], ["O", 0.4316, 0.5637, 0.3709], ["H", 0.5111, 0.5563, 0.2041], ["H", 0.5719, 0.0886, 0.2129], ["H", 0.267, 0.0305, 0.1869], ["H", 0.5827, 0.2252, 0.192], ["H", 0.6113, 0.1276, 0.885], ["H", 0.1559, 0.0289, 0.9001], ["H", 0.6726, 0.6474, 0.7911], ["H", 0.2361, 0.2208, 0.7999]]}, "definitions": "The barrier for holes is the channel's valence edge less the insulator's, and that for electrons is the insulator's conduction edge less the channel's. By our own rule, the glass's valence edge passes over one filled level for every 20 anions, which in oxides usually puts it 0.2 to 0.7 eV under the highest, and with nitrogen can put it further. Its conduction edge passes over up to as many empty levels that are spread over fewer than ten atoms.", "run_times": ["r²SCAN and HSE06 on the channel in our DFT code, 2 runs (3 to 12 atoms): 8 to 30 s each on 16 vCPUs (AMD EPYC, Intel Xeon).", "melt, quench and vibrations of the glass with PET-MAD, 6 runs (107 atoms): 1,964 to 2,079 s each on 4 vCPUs (AMD EPYC).", "r²SCAN relaxation of the glass in our DFT code, 6 runs (107 atoms): 195 to 845 s each on 16 vCPUs (AMD EPYC).", "levels of the glass in our DFT code, once with HSE06 and twice with dielectric-dependent PBE0, 6 runs (107 atoms): 280 to 565 s each on 16 vCPUs (AMD EPYC, Intel Xeon).", "melt and quench of the film with PET-MAD, 16 runs (138 atoms): 1,981 to 4,602 s each on 4 vCPUs (AMD EPYC).", "relaxation of the sheet on the film with PET-MAD and D3, 16 runs (174 atoms): 492 to 724 s each on 4 vCPUs (AMD EPYC).", "r²SCAN+rVV10 relaxation of the stack in our DFT code, 16 runs (174 atoms): 58 to 160 s each on 16 vCPUs (AMD EPYC)."]}